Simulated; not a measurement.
{"formula": "Ba2Mg2Sb2O", "space_group": "P6_3/mmc", "property": "orbital make-up of the electronic states", "method": {"name": "r²SCAN+rVV10, with Löwdin's projections of the states", "program": "our DFT code", "known_error": "In our tests on 61 crystals, our DFT code and VASP agreed within 0.05 eV on a centre and 1 point on a share nine times in ten, but another choice of orbitals often changes a share by 10 to 60% of itself, and typically moves a centre by 0.1 eV, or by 0.3 for an early metal's d and 0.7 for a metal's p."}, "notes": ["Our DFT code projects the states on free atoms' orbitals, made orthogonal by Löwdin's method, and our own script averages over energy, so counts and shares are approximate.", "A shell's centre is the mean energy of the middle 80% of its filled states, over all its element's atoms, and its marks are the means around their 10% and 90% points. Its count includes its share of the bonds, so a formally empty shell has one too.", "What a shell has below the lowest energy that is counted, as in the 2s bands of N, O and F, is left out, so its count can be short.", "Energies are from the valence-band top, and states are counted down to −12 eV, or −17 for Ba 5p and Sb 5s. A shell may have gaps between its marks, so its centre is a mean and needn't be a level. Weight in a distant band can pull a mark far out, and the centre too.", "The shares of the highest filled and the lowest empty state are means over any states that are degenerate with them. Those within 0.3 eV can differ, since a flatter band nearby can outweigh that state.", "The rest of the states lies in shells that aren't named, such as most elements' outer s, or in no orbital, as between the atoms. Most metals' empty p shells aren't projected on, so their neighbours' counts and shares take in part of that weight.", "The empty d shell of Ba is projected on for the shares, and not for the counts.", "The d shell of Ba is wide enough to take in part of the neighbours' states, so its weight in the filled states can be too high.", "These states are calculated without spin–orbit coupling, which would split Ba 5p and Sb 5p.", "The remaining notes are on the crystal's structure and ground state.", "Without spin–orbit coupling, a narrow gap in r²SCAN+rVV10 of a compound of Sb, Te, Hg or Tl can be too wide as well as too narrow.", "With spin–orbit coupling a gap in r²SCAN+rVV10 is usually too narrow, so it needn't be nearer the real one than the gap without."], "structure": {"cell": {"a": 4.773, "c": 20.07}, "sites": [["Ba", "2a", 0, 0, 0], ["Ba", "2b", 0, 0, 0.25], ["Mg", "4f", "1/3", "2/3", 0.1523], ["Sb", "4f", "1/3", "2/3", 0.6116], ["O", "2c", "1/3", "2/3", 0.25]], "relaxed_in": "r²SCAN+rVV10", "starting_structure": "a calculated one from the Open Quantum Materials Database"}, "values": {"filled_shells": {"Ba 5p": {"electrons_per_atom": 6.0, "centre_eV": -13.05, "lower_mark_eV": -13.3, "upper_mark_eV": -12.5}, "Sb 5s": {"electrons_per_atom": 1.8, "centre_eV": -8.28, "lower_mark_eV": -8.6, "upper_mark_eV": -7.4}, "Sb 5p": {"electrons_per_atom": 4.9, "centre_eV": -1.32, "lower_mark_eV": -2.7, "upper_mark_eV": -0.5}, "O 2p": {"electrons_per_atom": 5.4, "centre_eV": -3.15, "lower_mark_eV": -4.4, "upper_mark_eV": -1.9}}, "shares_within_0.3_eV_of_the_valence_band_top_percent": {"Sb 5p": 87, "Ba 5d": 5, "O 2p": 4, "the rest": 4}, "shares_within_0.3_eV_of_the_conduction_band_bottom_percent": {"Ba 5d": 74, "Sb 5p": 7, "Sb 5s": 1, "the rest": 17}, "shares_of_the_highest_filled_state_percent": {"Sb 5p": 92, "O 2p": 4, "Ba 5d": 1, "the rest": 3}, "shares_of_the_lowest_empty_state_percent": {"Ba 5d": 75, "Sb 5p": 5, "Sb 5s": 2, "the rest": 18}}, "ground_state": {"method": "r²SCAN+rVV10", "program": "our DFT code", "energy_above_hull_meV_per_atom": 78, "magnetic_order": "none"}, "notes_on_the_results": {"notes": ["The highest energy at which Ba 5p holds most of the states is −12.44 eV, and the next band begins 3.50 eV above that."]}, "run_times": {"this_property": ["Our DFT code, r²SCAN+rVV10 single point with density of states, 2 runs (14 atoms, 108 k-points, 588-point k-mesh for the density of states): 20 to 21 s each on 16 vCPUs (AMD EPYC).", "Of these, the runs added for the analysis of the shells (methods run: r²SCAN+rVV10) used 5.6 vCPU-minutes.", "Of these, the runs added for the analysis of the band edges (methods run: r²SCAN+rVV10) used 5.3 vCPU-minutes.", "A calculation may also rest on runs that weren't added for it."]}}